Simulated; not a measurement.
{"fragment": "CH3CH(CH3)NC(CH)NCH(CH3)CH3", "formula": "C8H15N2", "face": "CoSi₂(110)", "about": "Part of a network of reactions for the thermal atomic layer deposition of CoSi2 on itself. The slab was cut from the crystal at rev-vdW-DF2's lattice (a = 5.349 Å), and is 7.6 Å thick, with its lowest 60% of atoms held and Co and Si outermost. In rev-vdW-DF2 its surface energy is 16% above that of the lowest face that was tried, (111), at chemical potentials midway between those of the film's equilibria with its two neighbouring solids. In rev-vdW-DF2's tests of this slab with Cl, CO and an adatom, a finer k-mesh than the energies' moved an energy of adsorption by up to 0.03 eV (1.8%), a wider cell (where the site was the same) by 0.02 eV (1.3%), and more held layers by 0.03 eV (1.8%), where the percentages are of those energies' mean size.", "method": "Plane-wave PAW DFT. rev-vdW-DF2 made the structures and vibrations, from starts that learned potentials proposed, and r²SCAN+rVV10, optB88-vdW and RPBE are single points on those structures. optB88-vdW is close kin to rev-vdW-DF2, so their agreement shows little, and RPBE has no dispersion, so it binds large fragments too weakly. A star marks what is adsorbed. Each fragment is alone in its cell on a clean face, where a film that grows is crowded and rough. Energies are electronic, with no zero-point energy unless they say so. The slab is Co40Si80, with its lowest 72 atoms held, in a cell of 1.62 nm² by 25 Å, with a dipole correction. Its k-mesh is 2×2 shifted for structures and 2×2 shifted for energies, which are extrapolated from a Gaussian smearing of 0.2 eV. Each energy had a search for lower electronic states. rev-vdW-DF2's also tested for a magnet, and the other methods have spin only where it found one. Free molecules and solids were relaxed in rev-vdW-DF2 too, in cells and meshes of their own, and each method has one cutoff for them and the slab. Atoms count as bonded within 1.22 times the sum of their covalent radii plus 0.1 Å, and hollows of different stacking aren't told apart. Wavenumbers are with the slab held still, so by the reduced mass the stretch of a bond to one of its atoms is too low, by up to about half where that atom is much the lighter.", "search": "The learned potential PET-MAD relaxed 112 starts, which were made by docking it at random sites. It then tried 96 changes to the lowest. Another learned potential relaxed 144 more starts. DFT relaxed 4 of the proposed structures.", "known_errors": ["Against 9 binding energies of H, O and small molecules on Ru, Rh and Ir, derived from measurements, the mean absolute error was 0.33 eV (29% of the mean size) in rev-vdW-DF2, 0.49 (43%) in r²SCAN+rVV10, 0.33 (29%) in optB88-vdW and 0.29 (25%) in RPBE. In rev-vdW-DF2, all of them were too strong. RPBE's error is mostly that of NH₃ and two alkanes, which it binds too weakly or not at all. In rev-vdW-DF2, 7 differences between them of over 0.2 eV (0.61 on average) were 25% off, and 100% had the right sign. So rev-vdW-DF2 missed our pass mark (0.2 eV and 25%, with differences under 50% off and 85% right in sign). Trends between faces are barely tested. No measured case had a halogen, a precursor or a large ligand, or was on Mo or a compound.", "A random 75 early fragments were searched again, about three times as hard and from another seed. In rev-vdW-DF2 that found a state over 0.1 eV lower (3% of a mean formation energy) in 6 of them, by at most 0.8 eV. The larger ones among them had had about 50 to 65 starts on PET-MAD, where later ones have 112."], "first_starts_that_became_something_else_on_PET-MAD": {"cyclo[C(NCH(CH3)2)CHN(CH(CH3)2)]*": 3, "CH3CH(CH3)NC(CH)NC(CH3)CH3* + H*": 2, "CH3CH(CH3)NC(C)NCH(CH3)CH3* + H*": 1, "cyclo[C(CH3)2CH2C(NCH(CH3)2)N]*": 1}, "formation_energy_eV": {"reaction": "8 CH4(g) + 2 NH3(g) → CH3CH(CH3)NC(CH)NCH(CH3)CH3* + 11.5 H2(g)", "rev-vdW-DF2": 5.84, "r²SCAN+rVV10": 6.51, "optB88-vdW": 5.76, "RPBE": 9.61, "range": "3.85 eV, 56% of their mean size (0.75 eV without RPBE)", "signs": "agree"}, "in_rev-vdW-DF2": {"bonded": "C to 1 Co and 1 Si; H to 1 Co; N to 1 Co and 1 Si; N to 2 Si", "bonds_to_the_slab_Å": {"C1–Si(s)": [1.87], "C1–Co(s)": [2.06], "H2–Co(s)": [1.79], "N4–Si(s)": [1.88], "N4–Co(s)": [2.07], "N15–Si(s)": [1.95, 2.02]}, "own_bonds_Å": {"C1–H2": 1.16, "C1–C3": 1.38, "C3–N4": 1.45, "N4–C5": 1.54, "C5–C7": 1.52, "C5–C11": 1.52, "C3–N15": 1.46, "N15–C16": 1.52, "C16–C18": 1.52, "C16–C22": 1.52}, "bader_charge_e": -2.22, "bader_charges_e": {"C1": -0.79, "C3": 0.55, "N4": -1.26, "C5": 0.28, "C7": 0.01, "C11": 0.01, "N15": -1.43, "C16": 0.29, "C18": 0.01, "C22": 0.02}, "work_function_eV": {"clean": 5.1, "with_it": 4.23}, "d_band_centre_of_the_bonded_atoms_when_clean_eV": -1.16, "largest_move_of_a_slab_atom_Å": 0.14, "wavenumbers_cm-1": "51 75 86 100 125 137 203 207 222 230 251 258 265 280 315 372 388 393 418 448 518 557 590 657 686 754 768 810 862 886 897 900 922 926 928 997 1087 1094 1118 1123 1144 1149 1155 1297 1307 1327 1344 1346 1350 1364 1369 1406 1417 1422 1425 1430 1438 1442 1444 1450 2390 2903 2923 2926 2931 2937 2947 2991 2994 3001 3002 3007 3010 3016 3026", "poses_and_their_eV_above_it_on_the_structures_mesh": [["C to 1 Co and 1 Si; H to 1 Co; N to 1 Co and 1 Si; N to 2 Si", 0.0], ["C to 1 Co and 1 Si; H to 1 Co; N to 1 Co and 1 Si; N to 2 Si", 0.06], ["C to 1 Co and 1 Si; H to 1 Co; N to 2 Si; N to 1 Co and 1 Si", 0.06], ["C to 2 Si; N to 1 Co and 1 Si (×2)", 0.43]], "structure_Å": "C1 0.00 0.00 1.17; H2 1.04 -0.13 1.66; C3 -0.60 1.23 1.35; N4 -2.05 1.35 1.36; C5 -2.56 1.19 2.80; H6 -1.70 1.51 3.41; C7 -3.73 2.11 3.13; H8 -3.55 3.14 2.79; H9 -4.67 1.75 2.67; H10 -3.87 2.12 4.22; C11 -2.85 -0.27 3.14; H12 -2.00 -0.92 2.92; H13 -3.73 -0.64 2.58; H14 -3.08 -0.35 4.22; N15 0.21 2.43 1.28; C16 0.72 3.12 2.53; H17 1.49 3.81 2.12; C18 -0.33 3.97 3.24; H19 -1.10 3.36 3.72; H20 -0.81 4.67 2.54; H21 0.17 4.56 4.02; C22 1.41 2.12 3.45; H23 1.84 2.65 4.31; H24 0.69 1.38 3.84; H25 2.22 1.59 2.93; Co(s) 1.65 -0.37 0.00; Si(s) -0.63 -1.31 0.00; Co(s) -2.79 2.75 0.04; Si(s) -2.90 0.40 -0.03; Si(s) -0.64 3.54 -0.09; Si(s) 1.63 1.95 -0.08"}, "run_times": ["a search for a fragment's poses with the learned potential PET-MAD (145 atoms): 1,913 s on 16 vCPUs (AMD EPYC).", "relaxations with a learned potential, and not DFT (145 atoms): 29 s on one shared H100.", "rev-vdW-DF2 relaxation of a slab, 5 runs (120 to 145 atoms): 55 to 778 s each on 16 vCPUs (AMD EPYC, Intel Xeon).", "rev-vdW-DF2 single point on a slab, with a search for lower electronic states, 3 runs (120 to 145 atoms): 35 to 902 s each on 16 vCPUs (AMD EPYC, Intel Xeon).", "r²SCAN+rVV10 single point on a slab, with a search for lower electronic states, 2 runs (120 to 145 atoms): 313 to 339 s each on 16 vCPUs (Intel Xeon).", "optB88-vdW single point on a slab, with a search for lower electronic states, 2 runs (120 to 145 atoms): 44 to 47 s each on 16 vCPUs (AMD EPYC).", "RPBE single point on a slab, with a search for lower electronic states, 2 runs (120 to 145 atoms): 71 to 92 s each on 16 vCPUs (AMD EPYC, Intel Xeon).", "rev-vdW-DF2 force constants of an adsorbate by finite differences in the DFT code, 5 runs (145 atoms): 605 to 2,118 s each on 16 vCPUs (AMD EPYC, Intel Xeon)."]}